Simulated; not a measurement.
{"formula": "HfCu", "space_group": "P4mm", "property": "electric field gradients and quadrupole couplings", "method": {"name": "r²SCAN", "program": "dft", "known_error": "In our tests on 74 crystals, none a known magnet or with a U, 83 quadrupole couplings lay typically 10% from the measured ones, but small ones can be far off, and in four salts with nearly degenerate d orbitals Fe's Mössbauer splittings were mostly 1.6 to 3 times too large."}, "notes": ["The gradients are for atoms at rest. Vzz is the tensor's principal value of largest size. A coupling is the size of eQVzz/h, for the isotope's tabulated quadrupole moment Q (Stone, IAEA, INDC(NDS)-0833, 2021). A site's number counts its element's sites in the structure's order.", "Spin–orbit coupling is left out, which can move the gradients at and beside Hf. In our tests it moved some heavy elements' by next to nothing, and Bi's in Bi₂Se₃ by over half.", "The gradients are those of the magnetic state, whose order, uneven filling of the orbitals or slight distortion can give a site a gradient or an asymmetry that the structure's symmetry forbids. Where it makes a site's atoms differ, the largest is given. An NQR line leaves out the hyperfine field of that order, which would split it."], "caution": "Some of these results are doubtful; see the notes after them.", "structure": {"cell": {"a": 3.224, "c": 9.661}, "sites": [["Hf", "1a", 0, 0, 0], ["Hf", "1a", 0, 0, 0.3422], ["Hf", "1b", 0.5, 0.5, 0.5536], ["Cu", "1a", 0, 0, 0.7169], ["Cu", "1b", 0.5, 0.5, 0.1623], ["Cu", "1b", 0.5, 0.5, 0.8423]], "relaxed_in": "r²SCAN", "starting_structure": "a calculated one from the Alexandria database"}, "values": {"sites": {"Hf1": {"Vzz_1e21_V_per_m2": 6.08, "asymmetry": 0.0, "isotope": "177Hf", "quadrupole_coupling_size_MHz": 496, "highest_NQR_line_MHz": 106}, "Hf2": {"Vzz_1e21_V_per_m2": 2.49, "asymmetry": 0.0, "isotope": "177Hf", "quadrupole_coupling_size_MHz": 203, "highest_NQR_line_MHz": 43.4}, "Hf3": {"Vzz_1e21_V_per_m2": 8.53, "asymmetry": 0.0, "isotope": "177Hf", "quadrupole_coupling_size_MHz": 695, "highest_NQR_line_MHz": 149}, "Cu1": {"Vzz_1e21_V_per_m2": -0.6, "asymmetry": 0.0, "Vzz_axis": "along c (towards a neighbouring Hf)", "isotope": "63Cu", "quadrupole_coupling_size_MHz": 3.17, "highest_NQR_line_MHz": 1.59}, "Cu2": {"Vzz_1e21_V_per_m2": -1.4, "asymmetry": 0.0, "Vzz_axis": "along c (towards a neighbouring Cu)", "isotope": "63Cu", "quadrupole_coupling_size_MHz": 7.47, "highest_NQR_line_MHz": 3.74}, "Cu3": {"Vzz_1e21_V_per_m2": 1.1, "asymmetry": 0.0, "Vzz_axis": "along c (towards a neighbouring Hf)", "isotope": "63Cu", "quadrupole_coupling_size_MHz": 5.87, "highest_NQR_line_MHz": 2.94}}}, "ground_state": {"method": "r²SCAN", "program": "dft", "energy_above_hull_meV_per_atom": 44, "magnetic_order": "antiferromagnetic", "kind_of_order_is_decided_in_this_method": false}, "notes_on_the_results": {"notes": ["At Cu1, a coarser mesh of k-points changes the gradient by 9%.", "By Löwdin's projections, Cu1's d orbitals hold 9.68 electrons, and dxy + dx²−y² − (dxz + dyz)/2 − dz² is +0.04, with z along the axis of Vzz; Cu2's d orbitals hold 9.65 electrons, and dxy + dx²−y² − (dxz + dyz)/2 − dz² is −0.01, with z along the axis of Vzz; Cu3's d orbitals hold 9.67 electrons, and dxy + dx²−y² − (dxz + dyz)/2 − dz² is +0.03, with z along the axis of Vzz. These counts move charge from anions to cations, so they compare only between sites with like neighbours, and to about 0.03 electron. A positive imbalance makes Vzz more positive, but uneven p orbitals, which aren't counted, often outweigh it.", "At Hf1, Hf2 and Hf3, a coarser mesh of k-points may change the gradient by up to a quarter, or by 0.04 × 10²¹ V/m² where it is small.", "The remaining notes are on the crystal's structure and ground state.", "Another structure of this formula, one built by analogy with a form of HfAu, in space group P4/nmm, lies 20 meV per atom below the crystal.", "The magnetic order is undecided, since the lowest states are too close to rank with confidence. DFT often gives a metal weak moments that the real one lacks, so this one's may not be real."]}, "run_times": {"this_property": ["r²SCAN single point with electric field gradients, 2 runs (12 atoms, spin-polarised): 30 s (484 k-points) and 60 s (968 k-points) on 16 vCPUs (AMD EPYC).", "r²SCAN single point (12 atoms, 484 k-points, spin-polarised): 1.7 min on 16 vCPUs (Intel Xeon).", "Together these used 52 vCPU-minutes."]}}